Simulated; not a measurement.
{"formula": "PbSe", "space_group": "P6_3/mmc", "property": "electric field gradients and quadrupole couplings", "method": {"name": "r²SCAN+rVV10", "program": "dft", "known_error": "In our tests on 74 crystals, 83 quadrupole couplings of various elements lay typically 10% from the measured ones, and within 25% four times in five, though small ones can be far off."}, "notes": ["The gradients are for atoms at rest. Vzz is the tensor's principal value of largest size.", "Spin–orbit coupling is left out, which can move the gradients at and beside Pb. In our tests it moved some heavy elements' by next to nothing, and Bi's in Bi₂Se₃ by over half.", "We haven't compared a gradient at Pb with measurement, so the known error doesn't cover it.", "The remaining notes are on the crystal's structure and ground state.", "Without spin–orbit coupling, the gap in r²SCAN+rVV10 of a compound of Pb, Bi or Po can be far wider than the real one, as it is in PbTe and Bi₂Te₃.", "With spin–orbit coupling a gap in r²SCAN+rVV10 is usually too narrow, so it needn't be nearer the real one than the gap without."], "values": {"sites": {"Pb": {"Vzz_1e21_V_per_m2": 3.04, "asymmetry": 0.0, "Vzz_axis": "along c (towards a neighbouring Se)"}, "Se": {"Vzz_1e21_V_per_m2": -1.69, "asymmetry": 0.0}}}, "structure": {"cell": {"a": 5.148, "c": 6.164}, "sites": [["Pb", "2c", "1/3", "2/3", 0.25], ["Se", "2d", "1/3", "2/3", 0.75]], "relaxed_in": "r²SCAN+rVV10", "starting_structure": "a calculated one from the Alexandria database"}, "ground_state": {"method": "r²SCAN+rVV10", "program": "dft", "energy_above_hull_meV_per_atom": 158, "magnetic_order": "none"}, "notes_on_the_results": {"notes": ["By Löwdin's projections, Pb's p orbital along the axis of Vzz holds 0.53 electrons, and the two across it 0.54 each on average. These counts move charge from anions to cations, so they compare only between sites with like neighbours, and to about 0.03 electron. In our tests an imbalance of under 0.2 electron followed the gradient poorly.", "The remaining notes are on the crystal's structure and ground state.", "The crystal lies 158 meV per atom above another structure of this formula, a measured one (COD 9011360) in space group Fm-3m."]}, "run_times": {"this_property": ["r²SCAN+rVV10 single point with electric field gradients (4 atoms, 384 k-points): 18 s on 4 vCPUs (Intel Xeon).", "r²SCAN+rVV10 single point (4 atoms, 384 k-points): 18 s on 4 vCPUs (Intel Xeon).", "Together these used 2.4 vCPU-minutes."]}}